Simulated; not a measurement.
{"formula": "MgS", "space_group": "Pmmn", "property": "spin–orbit splittings at the band edges", "method": {"name": "r²SCAN with spin–orbit coupling", "program": "dft", "known_error": "In our tests on 11 semiconductors with no atom heavier than tellurium, r²SCAN's split-off energies were typically 5% under the measured ones (in Carrier and Wei, arXiv:cond-mat/0403409), while its gaps are usually too narrow, and its spin splittings have had only one test against measurement (Sakano et al., arXiv:1205.3005)."}, "notes": ["The bands, and so the gap, were made self-consistent with spin–orbit coupling, with no atom moved.", "The crystal has an inversion, which with time reversal keeps every level twofold, so no band's spins are split.", "The remaining notes are on the crystal's structure and ground state.", "The gap in r²SCAN is typically 20 to 30% too narrow, by our tests."], "structure": {"origin_choice": 2, "cell": {"a": 4.044, "b": 12.424, "c": 5.827}, "sites": [["Mg", "2a", 0.25, 0.25, 0.0772], ["Mg", "4e", 0.25, 0.599, 0.4273], ["S", "2b", 0.25, 0.75, 0.1599], ["S", "4e", 0.25, 0.0948, 0.3333]], "relaxed_in": "r²SCAN", "starting_structure": "a calculated one from the Alexandria database"}, "values": {"r²SCAN_gap_without_the_coupling_eV": 4.02, "r²SCAN_gap_with_the_coupling_eV": 4.01, "valence_top_at": "Γ", "conduction_bottom_at": "Γ", "valence_spin_splitting_meV": 0, "valence_spin_splitting_coefficient_α_eV_Å": 0, "conduction_spin_splitting_meV": 0, "conduction_spin_splitting_coefficient_α_eV_Å": 0}, "ground_state": {"method": "r²SCAN", "program": "dft", "energy_above_hull_meV_per_atom": 103, "magnetic_order": "none"}, "notes_on_the_results": {"notes": ["Without the coupling, neither edge is a threefold level that lies clear of the other bands, so no split-off energy is given.", "The remaining notes are on the crystal's structure and ground state.", "The crystal lies 103 meV per atom above another structure of this formula, a measured one (COD 9008672) in space group Fm-3m."]}, "run_times": {"this_property": ["r²SCAN+SOC single point with band energies (12 atoms, 32 k-points, with a search for the band edges over many further k-points): 15 s on 16 vCPUs (AMD EPYC)."]}}